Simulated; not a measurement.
{"formula": "Rb2NaPaS4", "space_group": "P2/m", "property": "refractive index and optical absorption", "method": {"name": "r²SCAN+rVV10 by independent particles, moved to HSE06's gap, without excitons, local fields, phonons or spin–orbit coupling", "program": "dft", "known_error": "In our tests on 54 crystals with direct gaps over 1.2 eV, it missed the refractive index measured below the gap by 3% on average, while Abbe numbers were about a quarter too high, and absorption near the edge was often only half the measured."}, "notes": ["If p, d or f levels of Pa form a band edge, spin–orbit coupling mixes them, which can brighten a weak or forbidden transition, though not one that parity forbids, and can shrink the spread between polarisations. r²SCAN+rVV10 misplaces the f levels of Pa, so the transitions from or to them are unreliable.", "The onsets share the error of HSE06's gap. In our three tests on gaps that end in an empty f level, HSE06 without spin–orbit coupling lay 0 to 1.1 eV above the measured optical gap.", "Coordinates of k are in the reciprocal axes of the conventional cell.", "The remaining notes are on the crystal's structure and ground state.", "Few compounds of Pa have been made, so a missing competing phase is likelier than usual.", "The gap in r²SCAN+rVV10 is typically 20 to 30% too narrow, by our tests.", "With spin–orbit coupling a gap in r²SCAN+rVV10 is usually too narrow, so it needn't be nearer the real one than the gap without."], "caution": "Some of these results are doubtful; see the notes after them.", "structure": {"cell": {"a": 7.056, "b": 4.163, "c": 7.88, "beta": 107.2}, "sites": [["Rb", "1a", 0, 0, 0], ["Rb", "1e", 0.5, 0.5, 0], ["Na", "1f", 0, 0.5, 0.5], ["Pa", "1g", 0.5, 0, 0.5], ["S", "2m", 0.2666, 0, 0.6941], ["S", "2n", 0.2883, 0.5, 0.309]], "relaxed_in": "r²SCAN+rVV10", "starting_structure": "a calculated one from the Alexandria database"}, "values": {"refractive_index_at_long_wavelengths": 2.12, "electronic_permittivity": 4.51, "refractive_index_at_589_nm": 2.24, "refractive_index_at_589_nm_by_polarisation": {"at 52° from c": 2.09, "along b": 2.29, "at 35° from a": 2.34}, "birefringence_at_long_wavelengths": 0.204, "birefringence_at_589_nm": 0.253, "abbe_number": 11, "onset_of_direct_absorption_at_1_per_μm_eV": 3.04, "onset_above_band_gap_eV": 0.22, "onset_of_direct_absorption_at_10_per_μm_eV": 3.3, "direct_absorption_at_589_nm_per_μm": 0, "efficiency_of_an_ideal_solar_cell_0.5_μm_thick_by_direct_absorption_percent": 4.2}, "ground_state": {"method": "r²SCAN+rVV10", "program": "dft", "energy_above_hull_meV_per_atom": 20, "magnetic_order": "none"}, "notes_on_the_results": {"notes": ["Every transition is moved up by 0.96 eV, which makes the least direct gap 2.90 eV, as in HSE06. The band gap in HSE06 is 2.81 eV, and without phonons nothing is absorbed between the two.", "The transition across r²SCAN+rVV10's least direct gap, at the zone-boundary point k = (0.5, 0.5, 0), is weak: its Kane energy 2|p|²/m is 0.02 eV, as a mean over polarisations. That is summed over the 2 transitions within about 0.03 eV of the lowest. The first transition at that point whose mean Kane energy is 1 eV or more lies 2.83 eV higher.", "Some polarisation reaches 1 per μm at 3.01 eV, and at 3.27 eV all of them do, a spread of 0.27 eV. The first polarisation lies at 8° from a and the last at 42° from c, 73° apart.", "Up to 10 eV, the mean ε₂, smoothed by 0.1 eV, has peaks of 4.8 at 4.1 eV, 3.3 at 4.7 eV, 6.5 at 5.8 eV and 3.6 at 7.3 eV.", "Sunlight (AM1.5G) offers 3.0 mA/cm² above the band gap of 2.81 eV, of which a film 500 nm thick on a mirror, with no reflection at its front, absorbs 1.8 by direct transitions. With only the radiative loss of a perfect absorber with that gap, a film's efficiency would be 4.2%.", "Spin–orbit coupling, which is left out, narrows the least direct gap by 0.21 eV, and may move the onsets by as much. The Abbe number would be lower, with the edge so near to blue light."]}, "run_times": {"this_property": ["HSE06 single point with band energies (8 atoms, 50 k-points, bands at 7 k-points): 85 s on 16 vCPUs (Intel Xeon).", "r²SCAN+rVV10 single point with independent-particle optics (8 atoms, 80 k-points, 84 bands, k·p interpolation between the k-points): 34 s on 4 vCPUs (Intel Xeon).", "r²SCAN+rVV10 single point with independent-particle optics (8 atoms, 80 k-points, 1 k-point for the optics, 28 empty bands): 17 s on 4 vCPUs (AMD EPYC).", "Together these used 26 vCPU-minutes."]}}